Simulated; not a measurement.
{"formula": "CsDyS4", "space_group": "P4/nbm", "property": "point defect", "of": {"defect": "F on S's site"}, "method": {"name": "HSE06 supercell at one k-point, with the atoms held where r²SCAN+rVV10 left them after a search in PBEsol, and corrected for its size", "program": "VASP 6.6.1, with our DFT code for the band gap and the permittivities, and pydefect 0.10.1 for the correction"}, "notes": ["Charges from +1 to −1 were calculated, in a supercell of 48 atoms whose images lie 11.9 Å apart. There, at one mean-value k-point, away from Γ, VASP relaxed nine defect structures with PBEsol, and then, with r²SCAN+rVV10, the best at each charge that the defect held. A relaxation stops, often at its first step in the second functional, once it is predicted to gain under 4 meV more in the first or 8 meV in the second, and that gain is counted. One that runs out of steps may have up to 50 meV left. The size correction (after Kumagai and Oba) uses a static permittivity of 7.0 to 10.0 by axis.", "Only the nearest neighbours are listed, so longer bonds may be left out.", "The remaining notes are on the crystal's structure and ground state.", "Dy is calculated as trivalent, with its 4f electrons held in the core, so their moment and levels are left out. Its PAW file is pslibrary's, regenerated with an added f projector that was set by agreement with VASP.", "The gap in r²SCAN+rVV10 is typically 20 to 30% too narrow, by our tests."], "caution": "Some of these results are doubtful; see the notes after them.", "structure": {"origin_choice": 2, "cell": {"a": 5.931, "c": 8.568}, "sites": [["Cs", "2a", 0.25, 0.25, 0], ["Dy", "2b", 0.25, 0.25, 0.5], ["S", "8m", 0.1245, 0.8755, 0.3125]], "relaxed_in": "r²SCAN+rVV10", "starting_structure": "a calculated one from the Alexandria database"}, "values": {"host_band_gap_eV": 1.99, "stable_charges": null, "transition_levels": [{"charges": "0/-1", "above_valence_band_eV": null, "below_conduction_band_eV": null}]}, "ground_state": {"method": "r²SCAN+rVV10", "program": "our DFT code", "energy_above_hull_meV_per_atom": 2, "magnetic_order_without_4f_moments": "none"}, "notes_on_the_results": {"notes": ["VASP then ran HSE06 on three of the defect's structures and on the perfect cell, with the atoms held. Those are the states that were stable in r²SCAN or might become so, and the hybrid hasn't tested any other charge. The valence-band top is the perfect cell's highest level, moved by r²SCAN's step from its k-point to the true top, and the gap of 2.0 eV is HSE06's by our DFT code. The 4f electrons of Dy are held in the core, so any band edge, level or trapping that they would bring is left out.", "As the Fermi level rises through the gap, the defect's charge seems to go from 0 to −1. (0/−1) isn't settled, and came out shallow: no deeper state of its hole was found, and a hydrogen-like model with a calculated band mass of 0.49 free-electron masses binds it by roughly 0.083 eV. No positive state was found to be stable in the gap.", "Counting from the valence-band top, the study from r²SCAN+rVV10's energies, in the same gap, has (0/−1) shallow, about 0.083 eV from the valence-band top by a hydrogen-like model. Not all of that study's levels are settled.", "At a charge of −1, it has 2 Dy at 2.19 Å, where S had 1 S at 2.11 Å (of which 1 S is now 2.91 Å away), and lies 1.0 Å off the site.", "The study in r²SCAN has this doubt. By a count of its electrons it could be a donor, but no run at a positive charge gave a state that is counted. r²SCAN's valence band lies above HSE06's, and may cover a donor level. So any level near that band may be wrong, and a positive charge may be stable."], "on_the_method": {"known_error": "Twenty donors' levels were 0.13 eV from measured ones on average, but the eight deeper than 0.1 eV were 0.3 off and the worst 1.2."}}, "run_times": {"this_property": ["Our DFT code, r²SCAN single point, 2 runs (12 atoms): 5 s (36 k-points) and 10 s (150 k-points) on 4 vCPUs (AMD EPYC).", "Our DFT code, r²SCAN single point with band energies (12 atoms, 36 k-points, bands at 65 k-points): 7 s on 16 vCPUs (AMD EPYC).", "Our DFT code, r²SCAN single point with band energies, 2 runs (12 atoms): 7 s (36 k-points, bands at 17 k-points) and 8 s (64 k-points, bands at 4 k-points) on 4 vCPUs (AMD EPYC).", "Our DFT code, HSE06 single point with band energies (12 atoms, 64 k-points, bands at 1 k-point): 84 s on 16 vCPUs (AMD EPYC).", "Our DFT code, r²SCAN DFPT Γ-point phonons, permittivity and Born charges with their ground state (12 atoms, 64 k-points, 64-point k-mesh for the field's response in a reduced basis, 672-point k-mesh for the sum of the electric susceptibility): 3.4 min on 16 vCPUs (AMD EPYC).", "pydefect, finite-size charge corrections, 12 runs: 2 to 3 s each on 4 vCPUs (AMD EPYC), summing to 29 s.", "Its runs, timed or not, include those on the perfect crystal, and the semilocal search for the defect's structures."]}}